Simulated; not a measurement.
{"formula": "LuBi(BO3)2", "space_group": "R-3", "property": "point defect", "of": {"defect": "Sn on Bi's site"}, "method": {"name": "HSE06 supercell at one k-point, with the atoms held where r²SCAN left them after a search in PBEsol, and corrected for its size", "program": "VASP 6.6.1, with our DFT code for the band gap and the permittivities, and pydefect 0.10.1 for the correction"}, "notes": ["Charges from +1 to −1 were calculated, in a supercell of 60 atoms whose images lie 9.5 Å apart. There, at one mean-value k-point, away from Γ, VASP relaxed nine defect structures with PBEsol, and then, with r²SCAN, the best at each charge that the defect held. A relaxation stops, often at its first step in the second functional, once it is predicted to gain under 4 meV more in the first or 8 meV in the second, and that gain is counted. One that runs out of steps may have up to 50 meV left. The size correction (after Kumagai and Oba) uses a static permittivity of 17.0 to 19.6 by axis.", "Only the nearest neighbours are listed, so longer bonds may be left out.", "In such a compound of Bi, HSE06's gap may be too wide as well as too narrow, and the levels' depths err with it.", "The remaining notes are on the crystal's structure and ground state.", "With spin–orbit coupling a gap in r²SCAN is usually too narrow, so it needn't be nearer the real one than the gap without."], "structure": {"cell": {"a": 5.025, "c": 16.617}, "sites": [["Lu", "3a", 0, 0, 0], ["Bi", "3b", 0, 0, 0.5], ["B", "6c", 0, 0, 0.2528], ["O", "18f", 0.0215, 0.2844, 0.7473]], "relaxed_in": "r²SCAN", "starting_structure": "a calculated one, made by putting other elements into a structure from the Materials Project or the Crystallography Open Database and relaxing it with the learned potential PET-OMat"}, "values": {"host_band_gap_eV": 5.25, "stable_charges": [1, -1], "transition_levels": [{"charges": "+1/-1", "above_valence_band_eV": 2.8, "below_conduction_band_eV": 2.45}]}, "ground_state": {"method": "r²SCAN", "program": "our DFT code", "energy_above_hull_meV_per_atom": 11, "magnetic_order": "none"}, "notes_on_the_results": {"notes": ["VASP then ran HSE06 on three of the defect's structures and on the perfect cell, with the atoms held. Those are the states that were stable in r²SCAN or might become so, and the hybrid hasn't tested any other charge. The valence-band top is the perfect cell's highest level, moved by r²SCAN's step from its k-point to the true top, and the gap of 5.2 eV is HSE06's by our DFT code. These values leave out spin–orbit coupling, which narrows the ground state's gap by 0.92 eV.", "As the Fermi level rises through the gap, the defect's charge goes from +1 to −1. (+1/−1) lies 2.80 eV above the valence-band top and 2.45 eV below the conduction-band bottom. It takes more than one electron at once (negative U), and there the charge 0 lies 0.41 eV higher.", "Counting from the valence-band top, the study from r²SCAN's energies, in the same gap, has (+1/−1) at 2.82 eV.", "At a charge of −1, it has 6 O at 2.49 Å, where Bi had 6 O at 2.39 Å. At a charge of +1, it has 6 O at 2.10 to 2.14 Å, where Bi had 6 O at 2.39 Å.", "The remaining notes are on the crystal's structure and ground state.", "Without spin–orbit coupling, a wide gap in r²SCAN of an oxide of Bi is typically within about 10% of the measured edge of absorption."], "on_the_method": {"known_error": "Twenty donors' levels were 0.13 eV from measured ones on average, but the eight deeper than 0.1 eV were 0.3 off and the worst 1.2."}}, "run_times": {"this_property": ["Our DFT code, r²SCAN single point (10 atoms, 81 k-points): 4 s on 4 vCPUs (Intel Xeon).", "Our DFT code, HSE06 single point with band energies (10 atoms, 50 k-points, bands at 2 k-points): 34 s on 16 vCPUs (Intel Xeon).", "Our DFT code, r²SCAN single point with band energies (10 atoms, 196 k-points, bands at 4 k-points): 22 s on 4 vCPUs (Intel Xeon).", "Our DFT code, r²SCAN DFPT Γ-point phonons, permittivity and Born charges with their ground state (10 atoms, 81 k-points, further k-points of its own for the field's response): 17 s on 16 vCPUs (Intel Xeon).", "pydefect, finite-size charge corrections, 10 runs: 2 to 3 s each on 4 vCPUs, summing to 25 s.", "Its runs, timed or not, include those on the perfect crystal, and the semilocal search for the defect's structures."]}}